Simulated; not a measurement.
{"formula": "Li2SO4·H2O", "space_group": "P2_1", "property": "relaxed structure and ground state", "method": {"name": "r²SCAN+rVV10", "program": "dft", "in_general": "The crystal is relaxed with density functional theory in a plane-wave PAW code, using r²SCAN+rVV10, with spin. That is r²SCAN, a meta-GGA functional, with the nonlocal rVV10 term for dispersion forces. DFT starts from a learned potential's guess (PET-MAD or PET-OMat) where that lies near the starting structure, and from the starting structure too where the guess goes far. A few collinear magnetic orders are tried wherever a moment survives, and the relaxation keeps the starting symmetry unless such an order lowers it. All this is at 0 K, for perfectly ordered crystals, without zero-point energy, spin–orbit coupling or a Hubbard U."}, "values": {"volume_Å3_per_atom": 9.89, "density_g_per_cm3": 2.15, "formation_energy_eV_per_atom": -1.777, "cohesive_energy_eV_per_atom": 4.3, "band_gap_eV": 6.49, "least_direct_gap_eV": 6.52, "magnetic_order": "none"}, "structure": {"cell": {"a": 5.402, "b": 4.757, "c": 8.044, "beta": 106.8}, "sites": [["Li", "2a", 0.0569, -0.0062, 0.3951], ["Li", "2a", 0.1959, 0.5, 0.0094], ["H", "2a", 0.4776, 0.9385, 0.3118], ["H", "2a", 0.503, 0.6681, 0.5424], ["S", "2a", 0.215, -0.0001, 0.7931], ["O", "2a", 0.0567, 0.1105, 0.6231], ["O", "2a", 0.1148, 0.1156, 0.9324], ["O", "2a", 0.1894, 0.6888, 0.7911], ["O", "2a", 0.415, 0.9911, 0.409], ["O", "2a", 0.4861, 0.0825, 0.8225]], "relaxed_in": "r²SCAN+rVV10", "starting_structure": "a measured one from the Crystallography Open Database", "before_relaxation": {"space_group": "P2_1", "cell": {"a": 5.454, "b": 4.857, "c": 8.173, "beta": 107.37}, "sites": [["Li", "2a", 0.0609, 0, 0.3943], ["Li", "2a", 0.1967, 0.5103, 0.0062], ["H", "2a", 0.4673, 0.9042, 0.3082], ["H", "2a", 0.4955, 0.643, 0.5634], ["S", "2a", 0.2076, 0.0134, 0.7922], ["O", "2a", 0.0662, 0.1273, 0.6217], ["O", "2a", 0.1003, 0.1364, 0.9217], ["O", "2a", 0.169, 0.7148, 0.7896], ["O", "2a", 0.4127, 0.9854, 0.397], ["O", "2a", 0.478, 0.0844, 0.8297]]}}, "measured": ["Measured at an unlisted temperature: a = 5.454 Å, b = 4.857 Å, c = 8.173 Å and β = 107.37° (Smith et al., The Journal of Chemical Physics, 1968; COD 1008190). The relaxed volume is 4.2% smaller. In the measured cell, the relaxed fractional coordinates put every atom but H within 0.13 Å of its measured place, and every H within 0.26 Å. A measured place of H is often rough, above all where it was found with X-rays, which hardly see H and put it too near the atom that it is bonded to."], "notes_on_the_results": {"notes": ["Relaxed Li₂SO₄·H₂O: space group P2_1, 20 atoms in the primitive cell, 9.89 Å³ per atom, 2.15 g/cm³", "Neighbours: Li1 and Li2 have 4 O at 1.90 to 1.96 Å [LiO₄ tetrahedron, angles 102 to 121°]. H1 has 1 O at 0.97 Å, and faces 1 O at 2.05 Å (O–H···O 138°). H2 has 1 O at 0.98 Å, and faces 1 O at 1.86 Å (O–H···O 163°). S has 4 O (1 at 1.47, 2 at 1.48 and 1 at 1.49 Å). O1, O2 and O3 have 1 S at 1.48 to 1.49 Å and 2 Li at 1.92 to 1.96 Å. O4 has 2 H at 0.97 and 0.98 Å (109° apart) and 1 Li at 1.91 Å. O5 has 1 S at 1.47 Å and 1 Li at 1.90 Å. The shortest Li–Li distance is 3.08 Å.", "Formation energy: −1.777 eV per atom, from bcc Li (space group Im-3m), H₂ molecules, orthorhombic S₈ (space group Fddd) and O₂ molecules.", "Magnetism: no moments survive from a start with parallel spins.", "Band gap (r²SCAN+rVV10): 6.49 eV, indirect, from a point near k = (0, 0.41, 0) to Γ. The least direct gap is 6.52 eV, at Γ. Here k is in the reciprocal axes of the conventional cell."]}, "run_times": {"this_calculation": ["r²SCAN+rVV10 single point, 2 runs (20 atoms): 5 s (48 k-points, spin-polarised) and 6 s (192 k-points) on 16 vCPUs (AMD EPYC).", "r²SCAN+rVV10 relaxation (20 atoms, 48 k-points, 9 steps): 9 s on 16 vCPUs (AMD EPYC).", "r²SCAN+rVV10 single point with band energies, 2 runs (20 atoms, 48 k-points): 6 s (bands at 20 k-points) and 11 s (bands at 120 k-points) on 16 vCPUs.", "Together these used 9.9 vCPU-minutes."]}}